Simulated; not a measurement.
{"formula": "PbTe", "space_group": "Fm-3m", "property": "point defect", "of": {"defect": "Sb on Te's site"}, "method": {"name": "r²SCAN+rVV10 supercell at one k-point, searched from several starting structures in PBEsol, corrected for its size, and set against HSE06's band edges, with the energies of the states that are stable or nearly so from a larger supercell of 128 atoms", "program": "VASP 6.6.1, with our DFT code for the band edges and the permittivity, and pydefect 0.10.1 for the correction", "known_error": "Twenty-four acceptors' levels were 0.26 eV from measured ones on average, and mostly too deep; formation energies were 0.5 eV off for Schottky and Frenkel pairs, nearly all in halides, and a like calculation of neutral oxygen vacancies was 0.8 eV off; those tests had no larger supercell, with which 21 acceptors' error fell from 0.22 to 0.16 eV."}, "notes": ["Charges from +1 to −1 were calculated, in a supercell of 54 atoms whose images lie 13.8 Å apart. There, at one mean-value k-point, away from Γ, VASP relaxed seven defect structures with PBEsol, and then, with r²SCAN+rVV10, the best at each charge that the defect held. A relaxation stops, often at its first step in the second functional, once it is predicted to gain under 4 meV more in the first or 8 meV in the second, and that gain is counted. One that runs out of steps may have up to 50 meV left. The size correction (after Kumagai and Oba) uses a static permittivity of over 200.", "Only the nearest neighbours are listed, so longer bonds may be left out.", "The remaining notes are on the crystal's structure and ground state.", "The ground state's two gaps alone don't show whether spin–orbit coupling has inverted the bands.", "Without spin–orbit coupling, the gap in r²SCAN+rVV10 of a compound of Pb, Bi or Po can be far wider than the real one, as it is in PbTe and Bi₂Te₃.", "With spin–orbit coupling a gap in r²SCAN+rVV10 is usually too narrow, unless the bands are inverted, so it needn't be nearer the real one than the gap without."], "values": {"host_band_gap_eV": 1.15, "stable_charges": [0, -1], "transition_levels": [{"charges": "0/-1", "above_valence_band_eV": 0.0, "below_conduction_band_eV": 1.15, "kind": "shallow acceptor"}], "formation_energy_with_fermi_level_at_valence_band_top_eV": {"+1": 1.1, "0": 0.69, "-1": 0.7}, "formation_energy_with_fermi_level_in_mid_gap_eV": 0.12, "growth_for_these_energies": {"favours_the_defect": "most", "chemical_potentials_from_elements_at_0_K_eV": {"Sb": 0.0, "Te": -0.91}, "in_equilibrium_with": ["elemental Sb", "solid Pb₃Sb₂ from Alexandria"]}}, "structure": {"cell": {"a": 6.492}, "sites": [["Pb", "4a", 0, 0, 0], ["Te", "4b", 0.5, 0.5, 0.5]], "relaxed_in": "r²SCAN+rVV10", "starting_structure": "a measured one from the Crystallography Open Database"}, "ground_state": {"method": "r²SCAN+rVV10", "program": "our DFT code", "energy_above_hull_meV_per_atom": 0, "magnetic_order": "none"}, "notes_on_the_results": {"notes": ["Aligned by the mean electrostatic potential, HSE06's valence-band top lies 0.13 eV below r²SCAN+rVV10's, and its conduction-band bottom 0.01 eV above r²SCAN+rVV10's, whose gap is 1.02 eV with the supercell's settings. These values leave out spin–orbit coupling, which narrows the ground state's gap by 0.93 eV. Unless it is said below, a deep level stays put while those edges move, so its depth changes by that edge's shift.", "With r²SCAN+rVV10, VASP also relaxed the states that are stable or nearly so in a larger supercell, of 128 atoms whose images lie 18.4 Å apart, and corrected them likewise. That changed their energies by −0.01 eV at −1. The results include those changes, while the structures and any other state's energy are the first cell's. Counting from the valence-band top, the first cell alone gave (0/−1) shallow, under 0.01 eV from the valence-band top by a hydrogen-like model.", "The level (0/−1) is shallow: no deeper state of its hole was found by a search that began in PBEsol, and a hydrogen-like model with a calculated band mass of 0.15 free-electron masses binds it by under 0.01 eV. No positive state was found to be stable in the gap (though the crossing (+1/−1) lies only 0.20 eV inside the valence band).", "At a charge of −1, it has 6 Pb at 3.14 Å, where Te had 6 Pb at 3.25 Å.", "At a charge of +1 it or the atoms near it can rearrange, but the best such structure that was found misses being stable by 0.40 eV where it comes nearest: it has 1 Te at 2.98 Å and 4 Pb at 3.14 to 3.23 Å, where Te had 6 Pb at 3.25 Å (of which 2 Pb are now 3.67 to 3.90 Å away), and lies 0.8 Å off the site, and one Te atom has moved 0.9 Å towards the defect's site.", "With the Fermi level less than 0.45 eV below the conduction-band bottom its energy is below zero, so it would form until it had pushed the Fermi level back."]}, "run_times": {"this_property": ["Our DFT code, r²SCAN single point, 2 runs (2 atoms): 3 s (8×8×8 k-mesh) and 6 s (5×5×5 k-mesh) on 4 vCPUs (Intel Xeon).", "Our DFT code, r²SCAN single point with band energies, 3 runs (2 atoms): from 3 s (5×5×5 k-mesh, bands at 47 k-points) to 5 s (5×5×5 k-mesh, bands at 13 k-points) on 4 vCPUs, summing to 12 s.", "Our DFT code, HSE06 single point with band energies (2 atoms, 6×6×6 k-mesh, bands at 1 k-point): 8 s on 16 vCPUs (AMD EPYC).", "Our DFT code, r²SCAN DFPT Γ-point phonons, permittivity and Born charges with their ground state (2 atoms, 7×7×7 k-mesh, 11×11×11 k-mesh for the density and further k-points of its own for the field's response): 38 s on 4 vCPUs (AMD EPYC).", "Our DFT code, r²SCAN DFPT Γ-point phonons with their ground state (2 atoms, 11×11×11 k-mesh): 12 s on 4 vCPUs (AMD EPYC).", "pydefect, finite-size charge corrections, 7 runs: 2 s each on 4 vCPUs, summing to 14 s.", "Its runs, timed or not, include those on the perfect crystal, and any on an element, but not those behind its hull of competing phases."]}}